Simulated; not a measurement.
{"formula": "C10H14N3NaO5S", "space_group": "P-1", "property": "electric field gradients and quadrupole couplings", "method": {"name": "r²SCAN+rVV10", "program": "dft", "known_error": "In our tests on 74 crystals, 83 quadrupole couplings of various elements lay typically 10% from the measured ones, and within 25% four times in five, though small ones can be far off."}, "notes": ["The gradients are for atoms at rest. Vzz is the tensor's principal value of largest size. A coupling is the size of eQVzz/h, for the isotope's tabulated quadrupole moment Q (Stone, IAEA, INDC(NDS)-0833, 2021). A site's number counts its element's sites in the structure's order.", "Our tests had no ²H, and no ¹⁴N in a molecule. Where water or a CH₃, NH₃ or NH₄ group turns, a measured coupling is an average, and can be far smaller.", "The remaining notes are on the crystal's structure and ground state.", "The gap in r²SCAN+rVV10 is typically 20 to 30% too narrow, by our tests."], "caution": "Some of these results are doubtful; see the notes after them.", "values": {"sites": {"Na1": {"Vzz_1e21_V_per_m2": 1.14, "asymmetry": 0.53, "Vzz_axis": "at 89° to its shortest bond (to O)", "isotope": "23Na", "quadrupole_coupling_size_MHz": 2.86, "highest_NQR_line_MHz": 1.5}, "Na2": {"Vzz_1e21_V_per_m2": 1.44, "asymmetry": 0.39, "Vzz_axis": "at 89° to its shortest bond (to O)", "isotope": "23Na", "quadrupole_coupling_size_MHz": 3.62, "highest_NQR_line_MHz": 1.86}, "C1": {"Vzz_1e21_V_per_m2": 2.93, "asymmetry": 0.07}, "C2": {"Vzz_1e21_V_per_m2": 2.49, "asymmetry": 0.42}, "C3": {"Vzz_1e21_V_per_m2": 2.13, "asymmetry": 0.36}, "C4": {"Vzz_1e21_V_per_m2": 2.03, "asymmetry": 0.43}, "C5": {"Vzz_1e21_V_per_m2": 2.78, "asymmetry": 0.55}, "C6": {"Vzz_1e21_V_per_m2": 3.85, "asymmetry": 0.23}, "C7": {"Vzz_1e21_V_per_m2": -3.56, "asymmetry": 0.07}, "C8": {"Vzz_1e21_V_per_m2": 3.04, "asymmetry": 0.11}, "C9": {"Vzz_1e21_V_per_m2": 4.28, "asymmetry": 0.05}, "C10": {"Vzz_1e21_V_per_m2": 1.91, "asymmetry": 0.29}, "O1": {"Vzz_1e21_V_per_m2": -13.4, "asymmetry": 0.8, "isotope": "17O", "quadrupole_coupling_size_MHz": 8.32, "highest_NQR_line_MHz": 2.27}, "O2": {"Vzz_1e21_V_per_m2": -12.1, "asymmetry": 0.56, "isotope": "17O", "quadrupole_coupling_size_MHz": 7.51, "highest_NQR_line_MHz": 2.14}, "O3": {"Vzz_1e21_V_per_m2": -13.3, "asymmetry": 0.85, "isotope": "17O", "quadrupole_coupling_size_MHz": 8.25, "highest_NQR_line_MHz": 2.24}, "O4": {"Vzz_1e21_V_per_m2": -12.3, "asymmetry": 0.61, "isotope": "17O", "quadrupole_coupling_size_MHz": 7.6, "highest_NQR_line_MHz": 2.15}, "O5": {"Vzz_1e21_V_per_m2": 17.0, "asymmetry": 0.68, "isotope": "17O", "quadrupole_coupling_size_MHz": 10.5, "highest_NQR_line_MHz": 2.94}, "N1": {"Vzz_1e21_V_per_m2": -10.1, "asymmetry": 0.46, "isotope": "14N", "quadrupole_coupling_size_MHz": 4.97, "highest_NQR_line_MHz": 4.3}, "N2": {"Vzz_1e21_V_per_m2": -8.63, "asymmetry": 0.69, "isotope": "14N", "quadrupole_coupling_size_MHz": 4.27, "highest_NQR_line_MHz": 3.93}, "N3": {"Vzz_1e21_V_per_m2": -6.55, "asymmetry": 0.45, "isotope": "14N", "quadrupole_coupling_size_MHz": 3.24, "highest_NQR_line_MHz": 2.79}, "H1": {"Vzz_1e21_V_per_m2": 2.86, "asymmetry": 0.04, "isotope": "2H", "quadrupole_coupling_size_MHz": 0.198, "highest_NQR_line_MHz": 0.151}, "H2": {"Vzz_1e21_V_per_m2": 2.7, "asymmetry": 0.23, "isotope": "2H", "quadrupole_coupling_size_MHz": 0.187, "highest_NQR_line_MHz": 0.151}, "H3": {"Vzz_1e21_V_per_m2": 2.86, "asymmetry": 0.07, "isotope": "2H", "quadrupole_coupling_size_MHz": 0.197, "highest_NQR_line_MHz": 0.152}, "H4": {"Vzz_1e21_V_per_m2": 3.16, "asymmetry": 0.13, "isotope": "2H", "quadrupole_coupling_size_MHz": 0.219, "highest_NQR_line_MHz": 0.171}, "H5": {"Vzz_1e21_V_per_m2": 2.64, "asymmetry": 0.09, "isotope": "2H", "quadrupole_coupling_size_MHz": 0.183, "highest_NQR_line_MHz": 0.141}, "H6": {"Vzz_1e21_V_per_m2": 3.63, "asymmetry": 0.11, "isotope": "2H", "quadrupole_coupling_size_MHz": 0.251, "highest_NQR_line_MHz": 0.195}, "H7": {"Vzz_1e21_V_per_m2": 2.63, "asymmetry": 0.08, "isotope": "2H", "quadrupole_coupling_size_MHz": 0.182, "highest_NQR_line_MHz": 0.14}, "H8": {"Vzz_1e21_V_per_m2": 3.16, "asymmetry": 0.14, "isotope": "2H", "quadrupole_coupling_size_MHz": 0.218, "highest_NQR_line_MHz": 0.171}, "H9": {"Vzz_1e21_V_per_m2": 3.67, "asymmetry": 0.13, "isotope": "2H", "quadrupole_coupling_size_MHz": 0.254, "highest_NQR_line_MHz": 0.199}, "H10": {"Vzz_1e21_V_per_m2": 3.83, "asymmetry": 0.11, "isotope": "2H", "quadrupole_coupling_size_MHz": 0.265, "highest_NQR_line_MHz": 0.206}, "H11": {"Vzz_1e21_V_per_m2": 2.63, "asymmetry": 0.09, "isotope": "2H", "quadrupole_coupling_size_MHz": 0.182, "highest_NQR_line_MHz": 0.141}, "H12": {"Vzz_1e21_V_per_m2": 2.94, "asymmetry": 0.09, "isotope": "2H", "quadrupole_coupling_size_MHz": 0.203, "highest_NQR_line_MHz": 0.157}, "H13": {"Vzz_1e21_V_per_m2": 2.84, "asymmetry": 0.06, "isotope": "2H", "quadrupole_coupling_size_MHz": 0.196, "highest_NQR_line_MHz": 0.15}, "H14": {"Vzz_1e21_V_per_m2": 2.91, "asymmetry": 0.17, "isotope": "2H", "quadrupole_coupling_size_MHz": 0.201, "highest_NQR_line_MHz": 0.16}, "S": {"Vzz_1e21_V_per_m2": 21.9, "asymmetry": 0.48, "isotope": "33S", "quadrupole_coupling_size_MHz": 36.8, "highest_NQR_line_MHz": 19.1}}}, "structure": {"cell": {"a": 6.65, "b": 7.453, "c": 13.96, "alpha": 97.75, "beta": 93.67, "gamma": 112.21}, "sites": [["Na", "1a", 0, 0, 0], ["Na", "1c", 0, 0.5, 0], ["C", "2i", 0.0904, 0.2943, 0.4868], ["C", "2i", 0.1115, 0.156, 0.6394], ["C", "2i", 0.1714, 0.343, 0.4011], ["C", "2i", 0.192, 0.2127, 0.5496], ["C", "2i", 0.2637, 0.823, 0.2013], ["C", "2i", 0.294, 0.5536, 0.8187], ["C", "2i", 0.3599, 0.3149, 0.3763], ["C", "2i", 0.375, 0.1797, 0.5221], ["C", "2i", 0.3722, 0.6485, 0.731], ["C", "2i", 0.46, 0.2306, 0.437], ["O", "2i", 0.1367, 0.9463, 0.8503], ["O", "2i", 0.1352, 0.5819, 0.851], ["O", "2i", 0.2302, 0.3313, 0.0159], ["O", "2i", 0.3872, 0.4507, 0.8511], ["O", "2i", 0.4327, 0.3731, 0.2928], ["N", "2i", 0.0477, 0.8062, 0.3282], ["N", "2i", 0.1097, 0.8704, 0.2438], ["N", "2i", 0.3586, 0.7265, 0.2484], ["H", "2i", 0.0547, 0.683, 0.4939], ["H", "2i", 0.0303, 0.9432, 0.2092], ["H", "2i", 0.091, 0.4022, 0.3512], ["H", "2i", 0.1193, 0.8076, 0.8445], ["H", "2i", 0.192, 0.08, 0.6794], ["H", "2i", 0.2942, 0.0203, 0.8692], ["H", "2i", 0.2412, 0.575, 0.67], ["H", "2i", 0.2947, 0.3671, 0.956], ["H", "2i", 0.2918, 0.6745, 0.307], ["H", "2i", 0.3516, 0.3929, 0.0679], ["H", "2i", 0.3989, 0.8043, 0.747], ["H", "2i", 0.3973, 0.7961, 0.5816], ["H", "2i", 0.454, 0.1142, 0.5688], ["H", "2i", 0.4502, 0.6611, 0.2133], ["S", "2i", 0.3345, 0.8914, 0.0928]], "relaxed_in": "r²SCAN+rVV10", "starting_structure": "a measured one from the Crystallography Open Database"}, "ground_state": {"method": "r²SCAN+rVV10", "program": "dft", "energy_above_hull_meV_per_atom": 175, "magnetic_order": "none"}, "notes_on_the_results": {"notes": ["Where the asymmetry is near 1, Vzz's sign and axis say little."]}, "run_times": {"this_property": ["r²SCAN+rVV10 single point with electric field gradients (68 atoms, 80 k-points): 30 s on 16 vCPUs (AMD EPYC)."]}}